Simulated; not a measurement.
{"material": "amorphous SiO₂/largely crystalline HfO₂ with an oxide layer of 75% La and 25% Sm", "family": "dipole layers between amorphous silica and largely crystalline hafnia", "design": {"dopant": "La", "codopant": "Sm", "share": 25}, "added_cations_1e14_per_cm2": {"La": 5.44, "Sm": 1.81}, "method": "Learned potentials made this structure. NEP89 quenched the two films, and PET-MAD relaxed them, and then, with every mass set to 25 u, melted the middle of the stack at 5000 K, held it at 3200 K for 4.5 ps, cooled it to 1400 K in 9 ps and then to 100 K, and relaxed it. r²SCAN in our DFT code at 500 eV (PAW, Γ point, dipole correction) then relaxed it for up to 12 steps, towards 0.12 eV/Å. Atoms tagged 0 stayed where the potentials put them, and those tagged 2 moved as one body. The undoped stacks' and crystalline oxides' values were calculated beforehand in our DFT code, with the same PAW files. A threshold shift is the vacuum step of a blank, which is the same stack with a layer of HfO₂, less this stack's. The learned potential is poor for open 4f shells, so it melted Y in place of Sm, and only the DFT relaxation tells the two apart. There Sm is trivalent, with its 4f electrons held in the core, so their levels are left out of the gap.", "check_against_measurements": "This method missed its check: for six elements, differences between mean shifts were 0.32 V off, where 0.25 was allowed and predicting no change gives 0.44. That supports a large change's direction, and not its size. The other quantities are unchecked. No measured shift was compared for Sm.", "limits": "There is no silicon channel, gate metal or fixed charge, and the layer was put at the interface by hand. The potentials have no explicit long-range electrostatics. PET-MAD's energies favour large dipoles more than r²SCAN's do, so it probably exaggerates differences between layers. The slab's free faces can set its gap. The melt's height is fixed by an assumed volume for each oxide, which the added thickness mostly repeats.", "note": "This is one small glass. Its step scatters from glass to glass by 0.6 to 1.2 V, depending on the layer, so only the mean of many is a prediction. A state's shares are as our DFT code divides it among the atoms, and another division would give other shares.", "caution": "Some of these results are doubtful; see the notes after them.", "zero_of_the_shifts": "The blank only adds HfO₂ to HfO₂, which should shift nothing, yet its vacuum step lies 0.26 ± 0.05 V from that of the stack with no layer, for an unknown cause. So the zero of these shifts is unsure by about that much, and those from the blank were mostly more negative than the measured ones.", "threshold_shift_of_all_cells_V": {"mean": -0.629, "standard_error": 0.072, "cells": 127, "mean_from_the_stack_with_no_layer": -0.373}, "r2SCAN": {"vacuum_step_hafnia_less_silica_eV": 0.649, "slab_gap_eV": 3.092, "highest_filled_state_shares": {"O": 0.95, "Si": 0.0, "Hf": 0.03, "Sm": 0.0, "La": 0.02}, "lowest_empty_state_shares": {"O": 0.59, "Si": 0.19, "Hf": 0.0, "Sm": 0.01, "La": 0.21}, "threshold_shift_V": -2.018, "largest_force_left_eV_per_angstrom": 0.581, "dopants": {"La": {"effective_coordination_number": 5.64, "oxygen_bond_angstrom": 2.438, "share_of_its_oxygens_on_Si": 0.61, "share_of_its_oxygens_on_Hf": 0.48}, "Sm": {"effective_coordination_number": 4.92, "oxygen_bond_angstrom": 2.267, "share_of_its_oxygens_on_Si": 0.5, "share_of_its_oxygens_on_Hf": 0.5}}, "Si_O_Si_bridges": 40, "oxygens_on_one_Si": 16, "O_O_bonds": 0}, "structure_from_the_learned_potentials": {"cell_angstrom": [10.5, 10.5, 29.0], "elements": "O O Si O O O O Si Si O O Si O O O Si O O Si Si Si O O Si O O O Si O O Si Si O O O O O Si Si O O O Si Si O O Si O O Si O O O O O O O O O Si O Si Si O O O O Si Si O O Si Hf O O O Hf Hf O O O Hf O Hf O Hf Hf O O Hf Hf O O O O Hf O O O O Hf Hf O Hf Hf O O O O O O O O O Hf Hf Hf Hf O O O O O Hf O O Hf O O O O Hf O O O Hf Hf O O O Hf O O O O Sm La O O O La O La O O La O O O Sm La O La O", "tags": "10001011101011000110110111110011001110110101000100010101111001010000100011221212111121222222212221121212211211221112122212211111111212221122122111111111111111111111", "positions_angstrom": [[6.979, 4.361, 10.974], [0.514, 7.755, 7.831], [7.578, 5.099, 5.869], [5.448, 2.96, 7.223], [9.882, 5.379, 12.356], [6.96, 9.418, 5.652], [7.527, 3.696, 18.722], [2.758, 1.099, 14.641], [3.008, 0.359, 9.429], [1.35, 4.02, 5.285], [7.966, 6.874, 11.26], [0.034, 3.964, 6.269], [1.796, 0.964, 10.363], [3.666, 7.54, 10.747], [3.249, 5.728, 5.515], [6.077, 6.374, 8.123], [7.47, 6.648, 5.295], [9.936, 6.309, 9.666], [1.414, 1.591, 11.994], [3.808, 7.034, 6.279], [6.229, 3.105, 10.296], [5.798, 1.951, 11.289], [5.039, 7.69, 5.45], [9.234, 4.096, 16.406], [1.332, 3.146, 12.111], [7.901, 10.49, 10.359], [7.425, 2.462, 9.317], [4.582, 5.114, 12.902], [6.71, 7.757, 7.556], [0.316, 5.029, 7.461], [7.779, 0.924, 9.047], [1.071, 7.805, 12.733], [4.504, 6.445, 7.653], [2.979, 3.756, 7.356], [9.363, 2.492, 16.103], [3.973, 10.082, 10.488], [10.486, 0.794, 12.098], [4.164, 3.02, 8.18], [6.664, 5.938, 11.115], [9.912, 4.964, 15.225], [4.05, 3.232, 5.032], [1.976, 6.018, 9.366], [5.555, 2.891, 5.617], [9.53, 6.44, 11.276], [9.461, 0.794, 8.463], [3.743, 1.508, 8.589], [9.966, 0.881, 6.933], [4.757, 9.144, 12.728], [0.534, 10.145, 6.621], [2.902, 4.169, 5.765], [2.411, 9.718, 8.36], [6.017, 6.373, 9.7], [6.595, 4.036, 5.105], [5.196, 3.76, 13.467], [0.008, 2.388, 6.657], [2.784, 2.009, 20.404], [5.712, 6.177, 12.377], [3.625, 4.991, 11.51], [1.723, 6.471, 12.034], [0.559, 6.25, 8.472], [9.084, 4.483, 5.703], [3.622, 8.911, 11.617], [1.488, 8.949, 7.275], [4.889, 3.652, 9.487], [8.576, 0.774, 6.123], [6.12, 1.372, 5.442], [6.996, 5.216, 7.404], [7.029, 0.372, 6.378], [2.771, 6.179, 10.807], [2.605, 8.134, 6.389], [6.599, 0.377, 8.002], [6.583, 7.89, 5.932], [5.494, 9.196, 14.952], [2.475, 0.256, 18.154], [6.399, 5.514, 23.96], [1.48, 0.266, 22.154], [3.771, 3.763, 19.815], [2.591, 9.013, 22.436], [2.615, 2.671, 15.173], [9.257, 3.764, 21.955], [6.981, 0.007, 14.043], [1.394, 5.58, 18.297], [2.931, 7.015, 18.087], [9.286, 3.81, 19.778], [3.956, 2.016, 23.924], [3.988, 7.12, 19.814], [0.004, 0.262, 23.541], [4.01, 0.266, 21.96], [9.205, 2.015, 23.915], [2.594, 2.015, 22.445], [7.841, 5.513, 22.432], [9.204, 5.518, 23.911], [6.4, 9.009, 23.96], [10.405, 2.019, 19.403], [1.148, 2.014, 23.968], [5.255, 0.26, 23.545], [4.007, 3.763, 21.96], [3.168, 8.969, 20.275], [6.661, 1.908, 16.698], [6.726, 3.761, 22.153], [6.734, 5.609, 18.358], [5.254, 7.261, 23.538], [2.498, 3.817, 18.268], [5.255, 3.762, 23.546], [7.842, 2.013, 22.438], [0.113, 7.078, 17.857], [5.192, 5.262, 16.893], [1.477, 3.764, 22.154], [3.785, 8.34, 15.724], [8.038, 7.309, 18.101], [9.254, 7.262, 21.949], [6.727, 0.262, 22.15], [8.02, 1.921, 20.375], [8.033, 5.656, 20.184], [6.749, 1.809, 18.671], [0.002, 3.764, 23.543], [6.912, 9.059, 18.508], [2.591, 5.515, 22.438], [1.146, 5.516, 23.962], [9.258, 0.267, 21.953], [2.672, 5.561, 20.268], [4.005, 7.261, 21.954], [6.399, 2.01, 23.964], [3.706, 0.355, 19.679], [5.174, 5.24, 19.68], [5.67, 10.479, 19.263], [9.504, 0.27, 19.886], [10.198, 7.956, 11.771], [5.606, 7.558, 18.752], [6.548, 9.592, 16.623], [10.199, 4.192, 17.786], [0.002, 7.263, 23.535], [8.062, 8.986, 20.271], [1.474, 7.264, 22.143], [3.957, 9.011, 23.91], [7.841, 9.012, 22.43], [3.745, 6.391, 16.096], [4.845, 2.35, 18.892], [6.725, 7.263, 22.143], [1.148, 9.01, 23.96], [9.498, 7.304, 19.632], [9.206, 9.014, 23.906], [3.955, 5.516, 23.916], [6.616, 7.614, 14.817], [9.608, 9.298, 16.122], [8.243, 0.504, 15.877], [8.746, 7.195, 15.559], [0.048, 5.491, 19.922], [8.239, 0.3, 18.278], [0.774, 7.608, 14.255], [1.235, 2.1, 17.303], [2.526, 0.986, 13.012], [1.207, 4.708, 13.84], [1.966, 5.559, 16.24], [2.045, 9.002, 12.13], [5.029, 3.055, 15.605], [4.297, 0.666, 14.942], [1.605, 0.345, 15.489], [7.884, 5.005, 16.636], [6.316, 0.117, 12.051], [10.268, 9.947, 10.487], [3.675, 5.738, 14.116], [1.356, 8.921, 16.826], [0.036, 9.134, 19.51]]}, "structure_after_r2SCAN": {"cell_angstrom": [10.5, 10.5, 29.0], "elements": "O O Si O O O O Si Si O O Si O O O Si O O Si Si Si O O Si O O O Si O O Si Si O O O O O Si Si O O O Si Si O O Si O O Si O O O O O O O O O Si O Si Si O O O O Si Si O O Si Hf O O O Hf Hf O O O Hf O Hf O Hf Hf O O Hf Hf O O O O Hf O O O O Hf Hf O Hf Hf O O O O O O O O O Hf Hf Hf Hf O O O O O Hf O O Hf O O O O Hf O O O Hf Hf O O O Hf O O O O Sm La O O O La O La O O La O O O Sm La O La O", "tags": "10001011101011000110110111110011001110110101000100010101111001010000100011221212111121222222212221121212211211221112122212211111111212221122122111111111111111111111", "positions_angstrom": [[6.982, 4.343, 10.947], [0.514, 7.755, 7.831], [7.578, 5.099, 5.869], [5.448, 2.96, 7.223], [9.747, 5.309, 12.234], [6.96, 9.418, 5.652], [7.193, 3.554, 18.483], [2.471, 1.023, 14.45], [2.951, 0.388, 9.401], [1.35, 4.02, 5.285], [7.876, 6.879, 11.212], [0.034, 3.964, 6.269], [1.702, 1.011, 10.232], [3.528, 7.556, 10.573], [3.249, 5.728, 5.515], [6.077, 6.374, 8.123], [7.47, 6.648, 5.295], [9.887, 6.311, 9.603], [1.326, 1.711, 11.814], [3.808, 7.034, 6.279], [6.248, 3.078, 10.268], [5.812, 1.901, 11.222], [5.039, 7.69, 5.45], [8.933, 4.027, 16.133], [1.347, 3.267, 11.863], [7.888, 10.424, 10.276], [7.46, 2.47, 9.283], [4.482, 5.082, 12.817], [6.71, 7.757, 7.556], [0.316, 5.029, 7.461], [7.795, 0.929, 9.028], [0.969, 7.735, 12.623], [4.504, 6.445, 7.653], [2.979, 3.756, 7.356], [9.129, 2.456, 15.725], [3.88, 10.094, 10.48], [10.371, 0.969, 11.955], [4.164, 3.02, 8.18], [6.604, 5.897, 11.099], [9.607, 5.006, 15.037], [4.05, 3.232, 5.032], [1.962, 5.954, 9.275], [5.555, 2.891, 5.617], [9.433, 6.406, 11.194], [9.461, 0.794, 8.463], [3.743, 1.508, 8.589], [9.966, 0.881, 6.933], [4.475, 8.964, 12.687], [0.534, 10.145, 6.621], [2.902, 4.169, 5.765], [2.411, 9.718, 8.36], [5.964, 6.353, 9.689], [6.595, 4.036, 5.105], [5.065, 3.71, 13.346], [0.008, 2.388, 6.657], [2.466, 1.859, 20.091], [5.657, 6.15, 12.355], [3.63, 5.002, 11.366], [1.63, 6.429, 11.894], [0.559, 6.25, 8.472], [9.084, 4.483, 5.703], [3.42, 8.868, 11.512], [1.488, 8.949, 7.275], [4.911, 3.648, 9.466], [8.576, 0.774, 6.123], [6.12, 1.372, 5.442], [6.996, 5.216, 7.404], [7.029, 0.372, 6.378], [2.72, 6.147, 10.718], [2.605, 8.134, 6.389], [6.599, 0.377, 8.002], [6.583, 7.89, 5.932], [5.043, 9.083, 14.844], [2.093, 0.089, 17.871], [6.016, 5.362, 23.661], [1.097, 0.114, 21.855], [3.439, 3.616, 19.511], [2.208, 8.861, 22.137], [2.313, 2.589, 14.973], [8.873, 3.612, 21.657], [6.727, -0.371, 13.822], [1.077, 5.461, 18.037], [2.59, 6.914, 17.834], [8.955, 3.658, 19.505], [3.573, 1.864, 23.626], [3.647, 6.966, 19.549], [-0.379, 0.11, 23.242], [3.627, 0.114, 21.661], [8.822, 1.863, 23.617], [2.21, 1.863, 22.146], [7.458, 5.361, 22.134], [8.82, 5.366, 23.613], [6.017, 8.857, 23.662], [10.054, 1.876, 19.144], [0.764, 1.862, 23.669], [4.872, 0.108, 23.246], [3.624, 3.611, 21.662], [2.806, 8.819, 19.991], [6.406, 1.813, 16.415], [6.343, 3.609, 21.854], [6.395, 5.462, 18.156], [4.871, 7.109, 23.24], [2.128, 3.67, 17.998], [4.871, 3.61, 23.247], [7.459, 1.861, 22.139], [-0.236, 6.915, 17.589], [4.827, 5.051, 16.786], [1.094, 3.612, 21.856], [3.325, 8.347, 15.598], [7.676, 7.174, 17.849], [8.871, 7.11, 21.65], [6.344, 0.11, 21.852], [7.656, 1.748, 20.083], [7.679, 5.525, 19.914], [6.411, 1.669, 18.379], [-0.381, 3.611, 23.245], [6.548, 8.928, 18.264], [2.208, 5.363, 22.14], [0.763, 5.364, 23.663], [8.875, 0.115, 21.655], [2.31, 5.412, 19.959], [3.622, 7.109, 21.656], [6.016, 1.858, 23.666], [3.328, 0.175, 19.389], [4.837, 5.131, 19.492], [5.294, 10.367, 18.96], [9.143, 0.117, 19.62], [10.074, 7.897, 11.722], [5.234, 7.435, 18.45], [6.264, 9.506, 16.384], [9.873, 4.063, 17.521], [-0.381, 7.111, 23.237], [7.688, 8.854, 19.988], [1.09, 7.112, 21.845], [3.574, 8.859, 23.612], [7.458, 8.86, 22.132], [3.572, 6.364, 15.918], [4.523, 2.294, 18.486], [6.342, 7.111, 21.844], [0.765, 8.858, 23.662], [9.159, 7.155, 19.374], [8.823, 8.862, 23.607], [3.572, 5.364, 23.617], [5.787, 7.239, 15.044], [9.232, 9.037, 15.794], [8.009, 0.39, 15.563], [8.201, 7.045, 15.379], [-0.301, 5.345, 19.661], [7.918, 0.152, 17.995], [0.755, 7.528, 14.143], [0.896, 1.96, 17.077], [2.399, 0.994, 12.8], [1.032, 4.677, 13.779], [1.803, 5.456, 15.992], [1.838, 8.987, 11.951], [4.721, 2.99, 15.5], [3.986, 0.56, 14.822], [1.244, 0.263, 15.171], [7.532, 4.843, 16.389], [6.118, -0.108, 11.815], [10.216, 9.94, 10.527], [3.486, 5.69, 13.946], [1.012, 8.735, 16.492], [-0.332, 8.974, 19.279]]}, "notes_on_the_results": {"known_limit": "Where our DFT code holds a lanthanide's 4f shell in the core, it uses pslibrary's PAW files with an added f projector. That projector was set by agreement with VASP, so a repeat in VASP isn't wholly independent. "}, "run_times": ["melt and quench of 2 cells with the learned potential PET-MAD, 64 runs (164 atoms): 2,258 to 6,462 s each on 4 vCPUs (AMD EPYC, Intel Xeon).", "r²SCAN relaxation in our DFT code, 128 runs (164 atoms): 135 to 974 s each on 16 vCPUs (AMD EPYC, Intel Xeon).", "HSE06 single point in our DFT code, 4 runs (164 atoms): 419 to 680 s each on 16 vCPUs (AMD EPYC, Intel Xeon)."]}